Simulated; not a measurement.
{"material": "amorphous Si₈₃La₁₇ oxynitride with 20% N", "family": "silicate, aluminate and oxynitride glasses", "design": {"Al": 0, "Mg": 0, "Sr": 0, "La": 17, "Y": 0, "Sc": 0, "Ta": 0, "Ti": 0, "nitrogen": 20}, "nominal_atomic_percent": {"Si": 30.28, "La": 6.2, "O": 50.81, "N": 12.7}, "method": "A learned potential (a NEP fitted to r²SCAN) cooled 16 melts of about 400 atoms from 4090 K at 7 K/ps in LAMMPS. Anions were kept from pairing in the melts, and any percentage of N in the name is of the anions. The densities and neighbours are the potential's, at 300 K, over the 16 that stayed amorphous. The mean coordination counts the anions around a cation, which lie within 3.2 Å of La and 2.1 Å of Si, or 0.1 Å more for nitrogen. The neighbours are counted in the same way. The rest are means over small cells, which the potential quenched faster. r²SCAN in the DFT code relaxed the atoms without spin, in a cell whose volume the potential had set, and HSE06 was run on the result. A gap lies between a cell's highest filled and lowest empty levels at Γ, so tail and defect states count. The formation energy is from the elements' crystals and O₂ and N₂ molecules, with no correction. The quench is many orders of magnitude faster than any real melt's, and the glass has no hydrogen or pores, so a deposited film may be denser or lighter. This composition may crystallise, unmix or lose nitrogen when it is really melted.", "check_against_measurements": {"summary": "This method's density was compared with 56 measurements on bulk silicate, aluminate and oxynitride glasses, of which 23 were new after the potential's last refit. It was 4% low on average and 11% low at worst, in the only glass with Ta, and a change between two glasses was off by 3.7% (root mean square). Only one glass had Ti, and every one with nitrogen also had Mg, Sr, Sc, Y or La. The number density is the same quantity over the known mean mass, so it has the same errors. No deposited film was compared, and nor was any gap, formation energy or coordination number.", "properties": {"density": {"bar": "met", "least_change_taken_as_resolved": "8%"}, "number density": {"bar": "met", "least_change_taken_as_resolved": "8%"}}}, "density_g_per_cm3": {"mean": 3.189, "standard_error": 0.013}, "atoms_per_nm3": {"mean": 71.029, "standard_error": 0.297}, "mean_coordination": {"mean": 4.446, "standard_error": 0.007}, "formation_energy_ev_per_atom": {"mean": -2.607, "standard_error": 0.02}, "r2scan_gap_ev": {"mean": 3.297, "standard_error": 0.21}, "hse06_gap_ev": {"mean": 4.58, "standard_error": 0.137}, "each_glass_density_g_per_cm3": [3.081, 3.199, 3.16, 3.15, 3.171, 3.107, 3.229, 3.191, 3.21, 3.183, 3.205, 3.282, 3.259, 3.143, 3.214, 3.248], "neighbours": {"La": {"O": {"number": 5.452, "distance_angstrom": 2.578}, "N": {"number": 1.156, "distance_angstrom": 2.646}}, "Si": {"O": {"number": 2.92, "distance_angstrom": 1.639}, "N": {"number": 1.082, "distance_angstrom": 1.723}}}, "small_cells": {"asked": 6, "relaxed": 6, "with_hse06": 6, "whose_relaxation_ended_early": 0, "with_crystalline_order": 0}, "run_times": ["a learned potential's quench at 7 K/ps in LAMMPS, 4 melts to a run, 4 runs (400 to 403 atoms): 3,292 to 4,931 s each on 4 vCPUs (AMD EPYC, Intel Xeon).", "a learned potential's quench of 6 small cells in LAMMPS (82 atoms): 225 s on 4 vCPUs (AMD EPYC).", "r²SCAN relaxation, 6 runs (77 to 82 atoms): 25 to 45 s each on 16 vCPUs (AMD EPYC, Intel Xeon).", "r²SCAN single point, 6 runs (77 to 82 atoms): 5 to 6 s each on 16 vCPUs (AMD EPYC).", "HSE06 single point, 6 runs (77 to 82 atoms): 11 to 46 s each on 16 vCPUs (AMD EPYC, Intel Xeon)."]}